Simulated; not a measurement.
{"formula": "Na3As", "space_group": "P6_3/mmc", "property": "point defect", "of": {"defect": "Ca on Na's site", "site": ["Na", "4f", "1/3", "2/3", 0.5808]}, "method": {"name": "DD-RSH-CAM supercell at one k-point, with the atoms held where r²SCAN left them after a search in PBEsol, and corrected for its size", "program": "VASP 6.6.1, with our DFT code for the band gap and the permittivities, and pydefect 0.10.1 for the correction", "known_error": "Seventeen donors' levels were 0.19 eV from measured ones on average, but the six deeper than 0.1 eV were 0.4 off and the worst 1.7."}, "notes": ["Charges from +1 to −1 were calculated, in a supercell of 48 atoms whose images lie 10.1 Å apart. There, at one mean-value k-point, away from Γ, VASP relaxed eleven defect structures with PBEsol, and then, with r²SCAN, the best at each charge that the defect held. A relaxation stops, often at its first step in the second functional, once it is predicted to gain under 4 meV more in the first or 8 meV in the second, and that gain is counted. One that runs out of steps may have up to 50 meV left. The size correction (after Kumagai and Oba) uses a static permittivity of 12.2 to 13.4 by axis. Of two sites it is on the one that is lowest at a charge of +1, by 0.13 eV in PBEsol. Its other charges were started only there, and on another site its levels may differ.", "Only the nearest neighbours are listed, so longer bonds may be left out.", "A shallow level's depth isn't the hybrid's own, since the model takes its mass and permittivity from the study in r²SCAN."], "caution": "Some of these results are doubtful; see the notes after them.", "values": {"host_band_gap_eV": 1.07, "stable_charges": [1, 0], "further_charges_may_be_stable": true, "transition_levels": [{"charges": "+1/0", "above_valence_band_eV": 1.07, "below_conduction_band_eV": 0.0, "kind": "shallow donor"}]}, "structure": {"cell": {"a": 5.04, "c": 8.976}, "sites": [["Na", "2b", 0, 0, 0.25], ["Na", "4f", "1/3", "2/3", 0.5808], ["As", "2c", "1/3", "2/3", 0.25]], "relaxed_in": "r²SCAN", "starting_structure": "a calculated one from the Materials Project"}, "ground_state": {"method": "r²SCAN", "program": "our DFT code", "energy_above_hull_meV_per_atom": 0, "magnetic_order": "none"}, "notes_on_the_results": {"notes": ["VASP then ran DD-RSH-CAM on two of the defect's structures and on the perfect cell, with the atoms held. Those are the states that were stable in r²SCAN or might become so, and the hybrid hasn't tested any other charge. The valence-band top is the perfect cell's highest level, moved by r²SCAN's step from its k-point to the true top, and the gap of 1.1 eV is DD-RSH-CAM's by our DFT code. DD-RSH-CAM's share of exact exchange falls from 100% at short range to 14% at long range, which is the inverse of the crystal's electronic permittivity, and is half way between at 0.5 Å.", "As the Fermi level rises through the gap, the defect's charge goes from +1 to 0. (+1/0) is shallow: no deeper state of its electron was found, and a hydrogen-like model with a calculated band mass of 0.12 free-electron masses binds it by under 0.01 eV. No negative state was found to be stable in the gap.", "Counting from the valence-band top, the study from r²SCAN's energies, in HSE06's gap of 0.7 eV, has (+1/0) shallow, under 0.01 eV from the conduction-band bottom by a hydrogen-like model.", "At a charge of +1, it has 4 As at 2.95 to 3.14 Å and 7 Na at 3.13 to 3.45 Å, where Na had 4 As at 2.97 to 3.28 Å and 7 Na at 3.04 to 3.28 Å.", "At a charge of −1 the extra electrons spread widely from each of the search's usual starting structures that settled in PBEsol, whose conduction band lies too low. So four distorted starting structures were relaxed again at a k-point where that band lies 0.32 eV higher. None gave a settled structure with those electrons localised in the gap. A DX centre isn't ruled out.", "The remaining notes are on the crystal's structure and ground state.", "At its size, the gap in r²SCAN is typically 20 to 40% too narrow, by our tests, and can be under half the real one."]}, "run_times": {"this_property": ["Our DFT code, r²SCAN DFPT permittivity and Born charges with their ground state (8 atoms, 320 k-points, further k-points of its own for the field's response): 27 s on 16 vCPUs (AMD EPYC).", "Our DFT code, RPA@r²SCAN dielectric matrix at one q-point with its ground state (8 atoms, 4 k-points, 824 empty bands, 150 eV screening cutoff): 15 s on 16 vCPUs (Intel Xeon).", "Our DFT code, DD-RSH-CAM single point (8 atoms, 81 k-points): 28 s on 16 vCPUs (Intel Xeon).", "Our DFT code, DD-RSH-CAM's screened stand-in single point with band energies (8 atoms, 81 k-points, bands at 1 k-point): 38 s on 16 vCPUs (Intel Xeon).", "Our DFT code, r²SCAN single point (8 atoms, 75 k-points): 5 s on 4 vCPUs (Intel Xeon).", "Our DFT code, HSE06 single point with band energies (8 atoms, 81 k-points, bands at 1 k-point): 29 s on 16 vCPUs (Intel Xeon).", "Our DFT code, r²SCAN single point with band energies (8 atoms, 144 k-points, bands at 4 k-points): 8 s on 4 vCPUs (Intel Xeon).", "Our DFT code, r²SCAN DFPT Γ-point phonons, permittivity and Born charges with their ground state (8 atoms, 320 k-points, further k-points of its own for the field's response): 54 s on 16 vCPUs (Intel Xeon).", "pydefect, finite-size charge corrections, 11 runs: 2 to 3 s each on 4 vCPUs (AMD EPYC), summing to 29 s.", "Its runs, timed or not, include those on the perfect crystal, and the semilocal search for the defect's structures."]}}